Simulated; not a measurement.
{"formula": "Tl2CrZr2S6", "space_group": "C2/m", "property": "band gap", "method": {"name": "HSE06, without phonons or spin–orbit coupling, but for the values that name the coupling", "program": "dft", "known_error": "In our tests on 44 magnetic insulators of 3d metals, HSE06 missed the measured gap, mostly an edge of absorption, by 0.7 eV on average, and was usually too wide."}, "notes": ["Whether the gap is direct is judged in the zone of the magnetic cell, which is twice as large as the crystal's primitive cell and folds its bands.", "HSE06 can open a false gap in a magnetic chalcogenide, pnictide or intermetallic compound of V, Cr, Fe, Co or Ni that is really a metal, or make a real gap far too wide: in one of our tests three times the measured one.", "That is with the moments along c, and is only an estimate, since a magnet's band edges may be other states in the two methods.", "The remaining notes are on the crystal's structure and ground state.", "r²SCAN can choose the wrong magnetic order, or give one to a crystal that really has none."], "caution": "The crystal's structure or ground state is in some doubt; see the notes after the results.", "values": {"band_gap_eV": 0.92, "gap_type": "direct", "least_direct_gap_eV": 0.92, "band_gap_with_spin_orbit_eV": 0.91}, "structure": {"cell": {"a": 6.383, "b": 11.101, "c": 7.892, "beta": 105.37}, "sites": [["Tl", "4g", 0, 0.1657, 0], ["Cr", "2c", 0, 0, 0.5], ["Zr", "4h", 0, 0.3297, 0.5], ["S", "4i", 0.2624, 0, 0.32], ["S", "8j", 0.234, 0.1659, 0.6916]], "relaxed_in": "r²SCAN", "starting_structure": "a calculated one from the Alexandria database"}, "ground_state": {"method": "r²SCAN", "program": "dft", "energy_above_hull_meV_per_atom": 26, "band_gap_eV": 0.13, "band_gap_with_spin_orbit_eV": 0.12, "magnetic_order": "antiferromagnetic"}, "notes_on_the_results": {"notes": ["The gap with spin–orbit coupling is HSE06's, less the 0.01 eV that the coupling takes from the gap in r²SCAN on this structure.", "The coupling changes the ground state's gap by at most a third, and on average narrows its direct gaps by under a third of the least one, so the bands are taken not to be inverted by it.", "The remaining notes are on the crystal's structure and ground state.", "Calculated moments can open a gap as narrow as this crystal's in one that is really a metal, as r²SCAN's do in TaSe₂, though a real gap may also be wider."]}, "run_times": {"this_property": ["HSE06 single point with band energies, 4 runs (22 atoms, 12 k-points, spin-polarised): from 36 s (bands at 10 k-points) to 2.0 min (bands at 11 k-points) on 16 vCPUs, summing to 5.4 min.", "PBEsol+U single point, 2 runs (22 atoms, 6 k-points, spin-polarised): 13 to 14 s each on 4 vCPUs (Intel Xeon).", "PBEsol+U search for the lowest filling of the orbitals (22 atoms, 6 k-points, spin-polarised, light settings): 97 s on 4 vCPUs (Intel Xeon).", "Together these used 94 vCPU-minutes."]}}